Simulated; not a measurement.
{"step": "CH3CHCH2* → CH3CCH2* + H*", "face": "HfN(100)", "about": "Part of a network of reactions for the thermal atomic layer deposition of HfN on itself. The slab was cut from the crystal at rev-vdW-DF2's lattice (a = 4.529 Å), and is 6.9 Å thick, with its lowest 50% of atoms held and Hf and N outermost. In rev-vdW-DF2 it had the lowest surface energy of 6 endings with the film's own formula, of 6 low-index faces that aren't polar, each in its smallest cell. In rev-vdW-DF2's tests of this slab with Cl, CO and an adatom, a finer k-mesh than the energies' moved an energy of adsorption by up to 0.02 eV (1.1%), a wider cell (where the site was the same) by 0.01 eV (0.6%), and more held layers by 0.07 eV (3.0%), where the percentages are of those energies' mean size. Its low work function can bring the program's warning of density in the vacuum, but 7.5 Å more vacuum moved the energies of NH₃, NH₂ and Br by at most 0.001 eV (0.1% of their binding). Vibrations are taken on a rigid slab, so by the reduced mass the stretch of a bond to one of its N, other than H's, can be a quarter or more too low.", "method": "Plane-wave PAW DFT in our DFT code. rev-vdW-DF2 made the structures and vibrations, from starts that learned potentials proposed, and r²SCAN+rVV10, optB88-vdW and RPBE are single points on those structures. optB88-vdW is close kin to rev-vdW-DF2, so their agreement shows little, and RPBE has no dispersion, so it binds large fragments too weakly. A star marks what is adsorbed. Each fragment is alone in its cell on a clean face, where a film that grows is crowded and rough. Energies are electronic, with no zero-point energy unless they say so. The slab is Hf40N40, with its lowest 40 atoms held, in a cell of 1.03 nm² by 25 Å, with a dipole correction. Its k-mesh is 2×2 shifted for structures and 3×3 for energies, which are extrapolated from a Gaussian smearing of 0.2 eV. Each energy had a search for lower electronic states. rev-vdW-DF2's also tested for a magnet, and the other methods have spin only where it found one. Wavenumbers are with the slab held still, so by the reduced mass the stretch of a bond to one of its atoms is too low, by up to about half where that atom is much the lighter. Reactants and products are each at their lowest found, and apart, from runs that aren't among those timed here. Free molecules and solids were relaxed in rev-vdW-DF2 too, in cells and meshes of their own, and each method has one cutoff for them and the slab. Atoms count as bonded within 1.22 times the sum of their covalent radii plus 0.1 Å, and hollows of different stacking aren't told apart.", "search": "The learned potential PET-MAD began 18 scans and 40 guesses with the bonds half made, and refined the lowest, which it also tried at 24 other places. Another learned potential climbed from 32 copies of the lowest tops. DFT tried 3 of the lowest paths, and a lower one may exist. Moves between sites and conformers are taken to be faster than the step. One calculator jumped between all these structures, which is the likely cause of any warning on its trajectory's energy.", "known_errors": ["Against 15 barriers of small molecules on Ru, Rh, Ir and NiAl, derived from measurements (three are those of functionals that match molecular beams, one of them RPBE), the mean absolute error was 0.41 eV (46% of the mean size) in rev-vdW-DF2, 0.50 (55%) in r²SCAN+rVV10, 0.35 (39%) in optB88-vdW and 0.16 (18%) in RPBE. On average rev-vdW-DF2 put the 7 from the gas 0.56 eV (77%) too low, the 5 splittings on the surface 0.29 eV (31%) too low and the 3 recombinations 0.28 eV (22%) too high. In rev-vdW-DF2, 29 differences between them of over 0.2 eV (0.87 on average) were 58% off, and 86% had the right sign. So rev-vdW-DF2 missed our pass mark (0.2 eV and 25%, with differences under 50% off and 85% right in sign). RPBE met it. Trends between faces are barely tested. No measured case had a halogen, a precursor or a large ligand, or was on Mo or a silicide.", "A random 162 steps were searched again on PET-MAD alone, about three times as hard and from another seed. In rev-vdW-DF2 its top was over 0.1 eV lower (about 14% of a typical barrier) in 24, and that much higher in 11. Only 10 of the lower ones were converged saddles that lead to the products, and those were at most 0.5 eV lower.", "As a test of the program alone, VASP made r²SCAN+rVV10 single points on the same structures for 1099 steps of smaller fragments without spin. Its barriers differed from our DFT code's by a mean 0.004 eV (0.6% of their mean size), and by at most 0.03."], "outcome": "The top is a saddle that was converged on DFT's forces, with a negative curvature along its mode. DFT relaxations from its two sides gave the structures before and after it. Those could stop at 0.05 eV/Å, so either may be a shelf and no true minimum.", "top_above_the_reactants_eV": {"rev-vdW-DF2": 0.91, "r²SCAN+rVV10": 0.99, "optB88-vdW": 0.94, "RPBE": 1.1, "range": "0.19 eV, 19% of their mean size (0.08 eV without RPBE)"}, "top_above_the_free_molecule_eV": {"rev-vdW-DF2": -0.02, "r²SCAN+rVV10": -0.42, "optB88-vdW": -0.17, "RPBE": 0.86, "range": "1.28 eV, 348% of their mean size (0.40 eV without RPBE)", "signs": "differ, but only by RPBE's"}, "reaction_energy_eV": {"rev-vdW-DF2": 0.18, "r²SCAN+rVV10": 0.19, "optB88-vdW": 0.14, "RPBE": 0.19, "range": "0.05 eV, 29% of their mean size (0.05 eV without RPBE)", "signs": "agree"}, "rates": {"about": "By transition-state theory, at kT/h over the highest in free energy of the top and the two sides, with no tunnelling, diffusion or count of equivalent paths. Where two fragments meet, a constant is per site, and is to be multiplied by both coverages. The adsorbate's atoms vibrate harmonically on a rigid slab, with imaginary modes and those under 50 cm⁻¹ raised to that, which understates the entropy of what is loosely bound.", "°C": [200, 300, 400], "forward": {"rev-vdW-DF2_zero_point_change_to_the_top_eV": -0.13, "rev-vdW-DF2_prefactor_over_the_top_at_300_°C_per_s": "9.4e+12", "log10_rate_constant_per_s": {"rev-vdW-DF2": [4.5, 6.1, 7.2], "r²SCAN+rVV10": [3.7, 5.4, 6.6], "optB88-vdW": [4.2, 5.8, 6.9], "RPBE": [2.6, 4.4, 5.8], "range": [1.9, 1.7, 1.4], "range_without_RPBE": [0.8, 0.7, 0.6]}}, "backward": {"rev-vdW-DF2_zero_point_change_to_the_top_eV": -0.01, "rev-vdW-DF2_prefactor_over_the_top_at_300_°C_per_s": "1.6e+12", "log10_rate_constant_per_s": {"rev-vdW-DF2": [4.5, 5.8, 6.8], "r²SCAN+rVV10": [3.8, 5.3, 6.3], "optB88-vdW": [3.7, 5.2, 6.2], "RPBE": [2.7, 4.4, 5.5], "range": [1.8, 1.4, 1.3], "range_without_RPBE": [0.8, 0.6, 0.6]}}, "from_the_gas": {"about": "Of an ideal gas that is trapped at every collision, and then either leaves or takes this step, on 15 sites a nm².", "collisions_per_site_and_s_at_10_Pa": [12000.0, 11000.0, 10000.0], "log10_chance_per_collision": {"rev-vdW-DF2": [-2.8, -3.0, -3.1], "r²SCAN+rVV10": [0.0, -0.1, -0.3], "optB88-vdW": [-1.2, -1.7, -1.9], "RPBE": [-12.2, -10.7, -9.7], "range": [12.2, 10.6, 9.4], "range_without_RPBE": [2.8, 2.9, 2.8]}}}, "in_rev-vdW-DF2": {"apart": {"CH3CHCH2*": "C to 1 Hf (×2)", "CH3CCH2*": "C to 1 Hf (×2)", "H*": "H to 1 Hf"}, "along_the_path": {"before": {"eV_against_the_top_on_the_structures_mesh": -0.87, "parting_C4–H5_Å": 1.11, "bonded": "C to 1 Hf; C to 2 Hf"}, "top": {"eV_against_the_top_on_the_structures_mesh": 0.0, "parting_C4–H5_Å": 1.75, "bonded": "C to 1 Hf; C to 2 Hf; H to 1 Hf"}, "after": {"eV_against_the_top_on_the_structures_mesh": -0.47, "parting_C4–H5_Å": 3.12, "bonded": "C to 1 Hf; C to 2 Hf; H to 2 Hf"}}, "at_the_top": {"bonds_to_the_slab_Å": {"C1–Hf(s)": [2.51], "C4–Hf(s)": [2.27, 2.62], "H5–Hf(s)": [1.95]}, "own_bonds_Å": {"C1–H2": 1.1, "C1–H3": 1.1, "C1–C4": 1.39, "C4–C6": 1.52, "C6–H7": 1.11, "C6–H8": 1.1, "C6–H9": 1.1}, "bader_charge_e": -1.07, "bader_charges_e": {"C1": -0.29, "H2": -0.03, "H3": -0.0, "C4": -0.34, "H5": -0.36, "C6": 0.01, "H7": -0.06, "H8": -0.02, "H9": 0.02}, "work_function_eV": {"clean": 2.87, "with_it": 3.07}, "d_band_centre_of_the_bonded_atoms_when_clean_eV": 1.44, "largest_move_of_a_slab_atom_Å": 0.37, "wavenumbers_cm-1": "611i 97 131 167 173 233 308 437 508 588 615 772 878 958 963 1105 1294 1318 1387 1399 1424 1442 2854 2938 2949 2978 3011", "structure_Å": "C1 0.00 0.00 2.45; H2 1.06 0.15 2.18; H3 -0.14 -0.59 3.37; C4 -0.95 0.92 2.02; H5 -0.64 2.64 2.07; C6 -2.27 0.89 2.77; H7 -3.02 1.61 2.37; H8 -2.72 -0.12 2.76; H9 -2.12 1.17 3.83; Hf(s) -0.22 -0.65 0.04; Hf(s) -1.15 2.29 0.22"}}, "notes": ["No barrier was sought between the gas and its adsorbed state."], "run_times": ["a search for a fragment's poses with the learned potential PET-MAD (89 atoms): 838 s on 16 vCPUs (Intel Xeon).", "a search for a step's saddles with the learned potential PET-MAD (89 atoms): 1,295 s on 16 vCPUs (AMD EPYC).", "rev-vdW-DF2 search for a saddle and its ends in our DFT code, with the learned potential PET-MAD choosing the steps (89 atoms): 1,276 s on 16 vCPUs (AMD EPYC).", "rev-vdW-DF2 relaxation of a slab in our DFT code (80 atoms): 41 s on 16 vCPUs (AMD EPYC).", "rev-vdW-DF2 single point on a slab in our DFT code, with a search for lower electronic states, 3 runs (80 to 89 atoms): 50 to 785 s each on 16 vCPUs (AMD EPYC, Intel Xeon).", "r²SCAN+rVV10 single point on a slab in our DFT code, with a search for lower electronic states, 2 runs (80 to 89 atoms): 185 to 614 s each on 16 vCPUs (AMD EPYC, Intel Xeon).", "optB88-vdW single point on a slab in our DFT code, with a search for lower electronic states, 2 runs (80 to 89 atoms): 68 to 168 s each on 16 vCPUs (AMD EPYC).", "RPBE single point on a slab in our DFT code, with a search for lower electronic states, 2 runs (80 to 89 atoms): 60 to 199 s each on 16 vCPUs (AMD EPYC, Intel Xeon).", "searches for saddles and their ends with a learned potential, and not DFT (89 atoms): 25 s on one shared H100.", "rev-vdW-DF2 force constants of an adsorbate by finite differences in our DFT code, 2 runs (89 atoms): 1,131 to 2,224 s each on 16 vCPUs (Intel Xeon)."]}